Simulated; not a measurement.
{"formula": "MgCuAl4", "space_group": "Cmcm", "property": "vacancy", "of": {"defect": "Mg vacancy", "charge": 0}, "method": {"name": "r²SCAN supercell, relaxed in a fixed cell", "program": "dft", "known_error": "In 25 pure metals the vacancy's energy was 0.3 eV from the measured one on average and up to 1.1 eV off; no alloy or metallic compound was checked, and of magnetic compounds only two oxides, whose O vacancies were 0.3 and 0.9 eV too high."}, "notes": ["It is in a supercell of 48 atoms that repeats every 9.3 Å.", "In the compound the chemical potential of Mg is at most its element's, and wherever it is lower, the vacancy costs less by as much."], "values": {"formation_energy_with_its_atom_put_in_its_element_eV": 0.84, "the_same_with_no_atom_moved_eV": 0.91, "element_as": "hcp Mg (space group P6_3/mmc)", "change_of_net_moment_muB": 0.0}, "structure": {"cell": {"a": 3.906, "b": 14.506, "c": 7.078}, "sites": [["Mg", "4c", 0, 0.3765, 0.25], ["Cu", "4c", 0, 0.7392, 0.25], ["Al", "4a", 0, 0, 0], ["Al", "4c", 0, 0.5705, 0.25], ["Al", "8f", 0, 0.184, 0.0576]], "relaxed_in": "r²SCAN", "starting_structure": "a calculated one from the Alexandria database"}, "ground_state": {"method": "r²SCAN", "program": "dft", "energy_above_hull_meV_per_atom": 49, "magnetic_order": "none"}, "notes_on_the_results": {"notes": ["Relaxing moves the nearest atoms: 2 Cu by 0.06 Å outwards; 11 Al by 0.04 Å inwards on average.", "A learned potential (PET-OMat) gave DFT its first guess. It also pushed the atoms around this vacancy to look for other minima, and the lowest that it reached in that way led DFT to a higher form. Also relaxed: the same site from a pushed guess, 0.57 eV higher (its largest move is Cu's 2.69 Å and its shortest new contact is Al–Cu at 2.44 Å). That comparison is only on the relaxation's coarser k-points.", "The remaining notes are on the crystal's structure and ground state.", "The crystal's relaxation began in space group P2_1/m with 12 atoms in the primitive cell, and ended within 0.03 Å of the higher symmetry of space group Cmcm."]}, "run_times": {"this_property": ["The learned potential PET-OMat, relaxations of a supercell with a vacancy (47 atoms, 1 defect position): 33 s on 16 vCPUs (AMD EPYC).", "r²SCAN relaxation in a fixed cell, 3 runs (24 k-points): from 19 s (47 atoms, 4 steps) to 25 s (47 atoms, 6 steps) on 16 vCPUs (AMD EPYC), summing to 63 s.", "r²SCAN single point, 7 runs: from 18 s (12 atoms, 720 k-points) to 1.8 min (47 atoms, 180 k-points) on 16 vCPUs, summing to 4.5 min.", "r²SCAN single point (12 atoms, 96 k-points): 10 s on 4 vCPUs (Intel Xeon).", "Together these used 99 vCPU-minutes.", "Its runs, timed or not, include those on the perfect crystal, but not any shared ones behind its element's energy."]}}